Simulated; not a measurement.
{"material": "amorphous Si₃₈Al₃₂Y₃₀ oxide", "family": "silicate glasses and oxynitrides", "design": {"base": "Si", "second": "Y", "second_percent": 30, "third": "Al", "third_percent": 32, "fourth": null, "fourth_percent": 0, "nitrogen": 0}, "nominal_atomic_percent": {"Al": 11.9, "O": 62.83, "Si": 14.13, "Y": 11.15}, "method": "One cell of this glass, which learned potentials quenched from the melt and DFT then relaxed. One cell's values scatter about the glass's. Springs kept the hot anions from pairing. So fast a quench leaves more disorder than a real glass has, and the composition may really crystallise or unmix. VASP then calculated the cells in r²SCAN+rVV10 at one k-point, without spin. A cell counts as relaxed if no force is over 0.15 eV/Å. A learned potential proposes how the ions follow a strain or a field, and directions in which it slides are pinned. That can leave one cell's modulus a fifth too high. The moduli are Voigt's averages, an upper bound. Neighbours are counted within 1.32 times the cation's usual distance to its three nearest anions, and their means are over the cations. The mean bond length averages each kind of bond's median. The formation energy is from the elements' crystals and molecules, whose runs had their own cutoff and k-meshes, with no correction. The electrons' responses are plain r²SCAN's. The spectrum is of independent electrons on a finer mesh, with the empty bands raised by HSE06's shift. Tauc's line is fitted where α is 30,000 to 200,000 per cm, and no gap is given where it ends well below the cells' lowest transitions. The index is at 633 nm, from ε∞ in a finite field, with that spectrum's dispersion.", "check_against_measurements": {"summary": "Against measurements on dense films and bulk glasses of oxides and oxynitrides, this method's mean error, and its root-mean-square error in a change, were: density 1% low and 5% (45 cases); Young's modulus 18% low and 21% (29 cases); index 1% high and 3% (34 cases); dielectric constant κ 3% low and 37% (76 cases); Tauc gap 13% low and 23% (31 cases, and 1 with no value). Over amorphous materials of all sorts, they were 1% high and 2% for 50 bond lengths, and 1% high and 13% for 53 coordination numbers. No formation energy or thermal conductivity was compared.", "properties": {"density": {"bar": "met", "least_change_taken_as_resolved": "12%"}, "Young's modulus": {"bar": "missed, with an error in a change of 21% (23% among films), against a bar of 11% and 64% for predicting no change", "least_change_taken_as_resolved": "26%"}, "refractive index": {"bar": "missed, with an error in a change of 4.1% among films, against a bar of 3.5% and 19% for predicting no change", "least_change_taken_as_resolved": "7%"}, "dielectric constant κ": {"bar": "missed, with an error in a change of 37% (45% among films), against a bar of 15% and 90% for predicting no change", "least_change_taken_as_resolved": "57%"}, "Tauc gap": {"bar": "missed, with an error in a change of 23%, against a bar of 9% and 39% for predicting no change", "least_change_taken_as_resolved": "26%"}, "mean bond length": {"bar": "missed, with an error in a change of 2.7% among films, against a bar of 2% and 22% for predicting no change", "least_change_taken_as_resolved": "4%"}, "mean coordination number": {"bar": "missed, with an error in a change of 13% (15% among films), against a bar of 10% and 69% for predicting no change", "least_change_taken_as_resolved": "17%"}}}, "atoms_in_the_cell": {"Al": 11, "O": 61, "Si": 14, "Y": 11}, "density_g_per_cm3": 3.587, "youngs_modulus_gpa": 98.788, "mean_coordination": 4.917, "mean_bond_length_angstrom": 1.952, "formation_energy_ev_per_atom": -3.305, "static_dielectric_constant": 10.27, "refractive_index": 1.716, "tauc_gap_ev": 6.302, "bulk_modulus_gpa": 68.486, "shear_modulus_gpa": 39.214, "electronic_dielectric_constant": 2.894, "hse06_gap_between_levels_at_gamma_ev": 5.787, "failures": [], "structure_from_the_learned_potential": {"cubic_cell_side_angstrom": 10.705, "positions_angstrom": {"Al": [[3.243, 2.045, 8.955], [3.312, 6.402, 3.457], [9.963, 7.636, 0.411], [2.563, 10.209, 4.205], [10.154, 0.036, 0.961], [8.913, 0.724, 8.762], [1.658, 8.172, 1.267], [2.567, 3.091, 6.093], [8.177, 0.329, 3.343], [3.921, 9.771, 9.889], [3.316, 3.724, 2.369]], "O": [[6.224, 6.128, 1.214], [2.878, 7.324, 6.971], [1.519, 9.101, 2.981], [9.128, 3.835, 2.462], [9.77, 8.429, 4.3], [2.628, 8.742, 10.528], [6.882, 2.698, 6.757], [2.014, 2.856, 9.956], [8.879, 0.03, 10.441], [3.938, 0.824, 9.945], [5.187, 0.808, 6.8], [2.004, 6.338, 4.653], [6.678, 5.379, 5.786], [0.814, 10.435, 4.838], [8.546, 4.63, 8.629], [10.671, 1.376, 9.04], [1.666, 9.565, 7.438], [0.809, 6.841, 0.093], [7.053, 1.082, 8.883], [1.621, 4.07, 2.32], [8.96, 3.579, 5.403], [8.204, 7.465, 7.245], [8.003, 6.621, 2.975], [7.248, 8.829, 8.894], [3.803, 2.08, 2.309], [4.89, 7.129, 3.783], [5.211, 8.924, 0.021], [3.484, 9.286, 5.426], [8.196, 1.086, 4.883], [4.028, 4.764, 3.539], [2.849, 4.787, 6.63], [9.882, 5.858, 4.591], [7.823, 3.296, 0.161], [4.363, 3.057, 5.73], [3.92, 10.158, 2.992], [10.412, 3.776, 10.351], [8.786, 5.739, 0.383], [5.979, 8.455, 6.408], [2.438, 1.957, 7.457], [2.924, 6.04, 9.468], [3.06, 1.071, 5.0], [0.179, 9.171, 0.728], [9.823, 7.814, 9.286], [5.765, 6.589, 8.43], [7.101, 9.723, 2.982], [4.088, 9.242, 8.214], [6.47, 3.429, 2.303], [10.397, 7.074, 2.184], [0.564, 6.171, 7.059], [4.98, 2.829, 8.61], [3.949, 4.259, 0.765], [5.672, 0.766, 1.395], [9.404, 9.963, 7.793], [9.195, 1.672, 7.202], [8.223, 8.059, 0.82], [2.85, 6.876, 1.804], [9.846, 10.49, 2.777], [8.158, 1.4, 1.963], [0.386, 1.49, 0.91], [0.998, 2.827, 5.427], [5.5, 1.058, 4.152]], "Si": [[7.966, 2.985, 1.841], [8.312, 2.246, 5.989], [6.062, 1.756, 7.821], [0.095, 9.532, 3.702], [4.564, 1.481, 5.43], [8.87, 4.373, 10.147], [0.503, 2.291, 10.241], [9.559, 6.994, 3.53], [3.113, 8.972, 6.972], [1.974, 6.134, 6.255], [4.721, 0.821, 2.679], [8.803, 8.587, 8.334], [6.554, 7.817, 7.727], [7.721, 6.611, 1.322]], "Y": [[0.604, 0.81, 6.826], [5.169, 4.834, 7.142], [4.464, 6.865, 10.705], [5.576, 9.01, 4.411], [1.794, 4.95, 0.261], [0.032, 3.953, 3.846], [8.976, 5.437, 6.629], [7.003, 9.913, 0.577], [1.419, 7.604, 8.852], [5.37, 2.685, 0.384], [6.166, 5.273, 3.662]]}}, "structure_relaxed_by_dft": {"cubic_cell_side_angstrom": 10.696, "positions_angstrom": {"Al": [[3.244, 2.041, 8.941], [3.307, 6.41, 3.446], [9.956, 7.62, 0.408], [2.569, 10.206, 4.204], [10.16, 0.023, 0.957], [8.904, 0.739, 8.762], [1.663, 8.164, 1.263], [2.538, 3.056, 6.065], [8.18, 0.316, 3.339], [3.926, 9.757, 9.891], [3.315, 3.73, 2.367]], "O": [[6.22, 6.114, 1.213], [2.913, 7.288, 6.949], [1.531, 9.086, 2.972], [9.116, 3.873, 2.444], [9.77, 8.413, 4.312], [2.636, 8.731, 10.524], [6.877, 2.678, 6.732], [2.027, 2.845, 9.955], [8.881, 0.037, 10.435], [3.944, 0.817, 9.923], [5.17, 0.811, 6.808], [1.988, 6.386, 4.626], [6.613, 5.387, 5.821], [0.824, 10.42, 4.83], [8.566, 4.62, 8.625], [10.669, 1.371, 9.044], [1.673, 9.528, 7.424], [0.818, 6.83, 0.089], [7.046, 1.103, 8.886], [1.62, 4.072, 2.316], [8.916, 3.569, 5.364], [8.192, 7.457, 7.247], [7.99, 6.619, 2.984], [7.249, 8.84, 8.888], [3.8, 2.088, 2.299], [4.889, 7.126, 3.78], [5.216, 8.911, 0.034], [3.494, 9.282, 5.421], [8.212, 1.038, 4.896], [4.012, 4.768, 3.549], [2.772, 4.769, 6.575], [9.868, 5.843, 4.596], [7.816, 3.296, 0.168], [4.349, 3.066, 5.74], [3.924, 10.155, 2.988], [10.413, 3.762, 10.361], [8.788, 5.74, 0.381], [5.969, 8.443, 6.407], [2.428, 1.949, 7.45], [2.943, 6.014, 9.424], [3.061, 1.081, 4.992], [0.19, 9.155, 0.72], [9.821, 7.814, 9.28], [5.766, 6.593, 8.458], [7.095, 9.714, 2.962], [4.094, 9.208, 8.22], [6.459, 3.426, 2.317], [10.386, 7.067, 2.184], [0.543, 6.216, 7.043], [4.965, 2.846, 8.6], [3.959, 4.273, 0.769], [5.675, 0.778, 1.386], [9.398, 9.966, 7.783], [9.196, 1.688, 7.205], [8.221, 8.053, 0.822], [2.85, 6.864, 1.79], [9.84, 10.456, 2.765], [8.175, 1.413, 1.983], [0.408, 1.475, 0.924], [0.963, 2.788, 5.411], [5.505, 1.077, 4.146]], "Si": [[7.958, 2.994, 1.851], [8.305, 2.229, 5.98], [6.052, 1.771, 7.817], [0.104, 9.51, 3.698], [4.568, 1.491, 5.431], [8.875, 4.364, 10.151], [0.518, 2.282, 10.246], [9.551, 6.981, 3.533], [3.132, 8.945, 6.964], [1.942, 6.147, 6.225], [4.721, 0.83, 2.673], [8.803, 8.586, 8.324], [6.547, 7.817, 7.733], [7.717, 6.603, 1.326]], "Y": [[0.596, 0.784, 6.83], [5.042, 4.91, 7.145], [4.477, 6.85, 10.689], [5.587, 9.001, 4.403], [1.805, 4.944, 0.257], [0.028, 3.941, 3.836], [8.927, 5.414, 6.616], [7.001, 9.909, 0.573], [1.422, 7.596, 8.837], [5.369, 2.692, 0.378], [6.157, 5.257, 3.686]]}}, "run_times": ["melt and quench on the learned potential PET-MAD-S 1.6 (with VASP's single points, to correct its pressure), 5 runs (97 to 102 atoms): 5,395 to 7,630 s each on 4 vCPUs (AMD EPYC).", "r²SCAN+rVV10 relaxation in VASP, 6 runs (97 to 102 atoms): 314 to 452 s each on 16 vCPUs (AMD EPYC, Intel Xeon).", "r²SCAN response to a field in VASP, 4 runs (97 to 102 atoms): 807 to 1,491 s each on 16 vCPUs (AMD EPYC, Intel Xeon).", "r²SCAN+rVV10 force constants in VASP, 4 runs (97 to 102 atoms): 415 to 678 s each on 16 vCPUs (AMD EPYC, Intel Xeon).", "r²SCAN+rVV10 elastic constants in VASP, 6 runs (97 to 102 atoms): 510 to 1,025 s each on 16 vCPUs (AMD EPYC, Intel Xeon).", "HSE06 levels in VASP, 4 runs (97 to 102 atoms): 199 to 233 s each on 16 vCPUs (AMD EPYC).", "r²SCAN optical spectrum in VASP, 4 runs (97 to 102 atoms): 461 to 1,022 s each on 16 vCPUs (AMD EPYC, Intel Xeon).", "melt and quench on the learned potential PET-MAD-S 1.6 (102 atoms): 6,738 s on 4 vCPUs (AMD EPYC)."]}